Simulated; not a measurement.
{"formula": "Cs2KMnF6", "space_group": "Fm-3m", "property": "relaxed structure and ground state", "method": {"name": "optB88-vdW", "program": "VASP 6.6.1", "in_general": "The crystal is relaxed with density functional theory in VASP, a plane-wave PAW code, using optB88-vdW, a nonlocal van der Waals functional, with spin. DFT starts from a learned potential's guess (PET-MAD or PET-OMat) where that lies near the starting structure, and from the starting structure too where the guess goes far. A few collinear magnetic orders are tried wherever a moment survives, and the relaxation keeps the starting symmetry unless such an order lowers it. All this is at 0 K, for perfectly ordered crystals, without zero-point energy, spin–orbit coupling or a Hubbard U. VASP gives the energies, forces and stresses, and our own optimiser moves the atoms and the cell, with the stress corrected for the finite cutoff.", "caveats": ["This functional's exchange is a GGA's, which makes a magnetic insulator's gap far too narrow, or closes it. In our test rev-vdW-DF2 gave NiCl₂ 1.0 eV, where HSE06 gave 4.2."]}, "notes": ["This functional's exchange is a GGA's, which makes a magnetic insulator's gap far too narrow, or closes it. In our test rev-vdW-DF2 gave NiCl₂ 1.0 eV, where HSE06 gave 4.2."], "caution": "Some of these results are doubtful; see the notes after them.", "values": {"volume_Å3_per_atom": 18.45, "density_g_per_cm3": 4.26, "formation_energy_eV_per_atom": -2.952, "band_gap_eV": 0.38, "least_direct_gap_eV": 0.46, "magnetic_order": "ferromagnetic", "net_spin_moment_μB_per_formula_unit": 4.0, "largest_atomic_spin_moment_μB": 3.17}, "structure": {"cell": {"a": 9.037}, "sites": [["Cs", "8c", 0.25, 0.25, 0.25], ["K", "4a", 0, 0, 0], ["Mn", "4b", 0.5, 0.5, 0.5], ["F", "24e", 0.2833, 0, 0]], "relaxed_in": "optB88-vdW", "starting_structure": "a calculated one from the Materials Project", "before_relaxation": {"space_group": "Fm-3m", "cell": {"a": 9.218}, "sites": [["Cs", "8c", 0.25, 0.25, 0.25], ["K", "4a", 0, 0, 0], ["Mn", "4b", 0.5, 0.5, 0.5], ["F", "24e", 0.2842, 0, 0]]}}, "notes_on_the_results": {"notes": ["Relaxed Cs₂KMnF₆: space group Fm-3m, 10 atoms in the primitive cell, 18.45 Å³ per atom, 4.26 g/cm³", "Neighbours: Cs has 12 F at 3.21 Å [CsF₁₂ cuboctahedron]. K has 6 F at 2.56 Å [KF₆ octahedron]. Mn has 6 F at 1.96 Å [MnF₆ octahedron]. F has 1 Mn at 1.96 Å, 1 K at 2.56 Å and 4 Cs at 3.21 Å. The shortest Cs–K distance is 3.91 Å and Cs–Mn 3.91 Å.", "Formation energy: −2.952 eV per atom, from bcc Cs (space group Im-3m), bcc K (space group Im-3m), antiferromagnetic γ-Mn (space group I4/mmm, not its usual form) and F₂ molecules.", "Magnetism: undecided, since the lowest states are too close to rank with confidence. One has opposed spins and no net moment, and the results here are for another, which is ferromagnetic, with a net moment of 4.00 μB per formula unit (μ₀M = 0.253 T). The moments within atomic spheres, whose radii are about 0.4 of each atom's shortest bond and so grow with it, are Mn 3.17; F 0.05 and 0.02 μB.", "No state is clearly lower than this one, of those found from ten collinear starts. On one structure close to the final one, rougher runs with fewer k-points give the states these energies in meV per Mn, by the share of Mn–Mn pairs that are opposed: all at 6.35 Å, −15.6; half at 6.35 Å, −9.2; parallel, 0. With each relaxed and with the full k-points, the best other state lies 0.4 meV per Mn lower. That is within these runs' error, and here parallel spins are shown.", "The starting symmetry leaves electrons in a partly filled degenerate level, so strains that split it were tried too, and led to this state.", "Parallel spins gain 117 meV per Mn on leaving the crystal's symmetry, under which the electrons share a degenerate level's orbitals equally. That comes from filling some of those orbitals rather than others, together with the distortion, and mostly from the filling if the atoms hardly move.", "That distortion strains the crystal by up to 2.4% and shifts atoms by up to 0.06 Å, which is averaged out in the structure above. Before that averaging, Mn has 6 F (2 at 1.85 and 4 at 2.01 Å).", "Band gap (optB88-vdW): 0.38 eV, indirect, from L to X. Both edges belong to the majority spin. The least direct gap within one spin is 0.46 eV, at X."]}, "run_times": {"this_calculation": ["The learned potential PET-OMat, first guess at the structure, which DFT may not use (10 atoms): 10 s on 4 vCPUs (Intel Xeon).", "VASP, optB88-vdW single point, 10 runs (10 atoms, spin-polarised): from 35 s (3×3×3 k-mesh, light settings) to 2.1 min (4×4×4 k-mesh, light settings) on 16 vCPUs, summing to 13 min.", "VASP, optB88-vdW single point, 5 runs (20 atoms, spin-polarised): from 1.8 min (32 k-points, light settings) to 2.4 min (64 k-points) on 32 vCPUs, summing to 10 min.", "The learned potential PET-OMat, finite-difference Hessian to precondition DFT's relaxation, 2 runs (10 atoms): 10 to 11 s each on 4 vCPUs (AMD EPYC).", "VASP, optB88-vdW relaxation, 2 runs (10 atoms, 5×5×5 k-mesh, spin-polarised): 4.0 min (4 steps) and 15 min (7 steps) on 16 vCPUs.", "VASP, optB88-vdW single point with band energies (10 atoms, 5×5×5 k-mesh, bands at 92 k-points, spin-polarised): 3.7 min on 16 vCPUs (Intel Xeon).", "Together these used 15 vCPU-hours."]}}